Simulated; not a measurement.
{"formula": "EuO", "space_group": "Fm-3m", "property": "sound speeds, the Debye temperature, and rough estimates of the thermal conductivity", "method": {"name": "Christoffel's equation for sound, starting from the crystal as relaxed in vdW-DF3-opt2", "program": "VASP 6.6.1", "run_in": "vdW-DF3-opt2", "by_quantity": ["Debye temperature, longitudinal speed of sound, transverse speed of sound: vdW-DF3-opt2, from the elastic constants"], "in_general": "The elastic constants, from strained cells in the ground state's own method, give the speeds and the Debye temperature. Cahill's model gives the conductivity of a glass, and Slack's formula a rough one for the crystal, with no scattering calculated and the anharmonicity guessed from Poisson's ratio. In our test on 51 measured crystals, with r²SCAN's elastic constants, Slack's was typically off by a factor of 2.6, either way. The ground state's own program gives the stresses. Our own scripts fit the elastic constants to them, and apply the published formulas.", "caveats": ["The ground state's runs didn't search the filling of the open d or f shell, so a state of lower energy, perhaps with a gap, may have been missed."]}, "structure": {"cell": {"a": 5.006}, "sites": [["Eu", "4a", 0, 0, 0], ["O", "4b", 0.5, 0.5, 0.5]], "relaxed_in": "vdW-DF3-opt2", "starting_structure": "a measured one from the Crystallography Open Database"}, "values": {"longitudinal_sound_speed_of_a_polycrystal_in_km/s": 4.75, "shear_sound_speed_of_a_polycrystal_in_km/s": 2.78, "Debye_mean_of_the_sound_speeds_in_km/s": 3.06, "highest_sound_speed_in_any_direction_in_km/s": 5.11, "lowest_sound_speed_in_any_direction_in_km/s": 2.52, "acoustic_impedance_of_a_polycrystal_in_MRayl": 42.3, "Debye_temperature_from_the_elastic_constants_in_K": 364, "least_lattice_thermal_conductivity_at_300_K_by_Cahill's_model_in_W/(m_K)": 0.84, "lattice_thermal_conductivity_at_300_K_by_Slack's_formula_in_W/(m_K)": null}, "notes_on_the_results": {"notes": ["Sound, from the elastic constants by VASP's vdW-DF3-opt2: in a polycrystal 4.75 km/s lengthwise and 2.78 in shear, from a bulk modulus of 109 GPa, a shear modulus of 68.7 GPa and a density of 8.89 g/cm³. Its acoustic impedance is 42.3 MRayl.", "The three waves' speeds in km/s are 5.11, 2.52 and 2.52 along a. Over all directions they range from 2.52 to 5.11.", "Debye temperature: 364 K, from a mean speed of 3.06 km/s, which is over the single crystal's directions and weights the slowest waves most.", "Cahill's model gives 0.84 W/(m K) at 300 K for the conductivity that its lattice would have as a glass, which is roughly the least that it could have.", "In vdW-DF3-opt2 it is a metal, whose electrons carry and scatter heat, so Slack's estimate is left out."]}, "run_times": {"this_calculation": ["The learned potential PET-OMat, finite-difference Hessian to precondition DFT's relaxation, 3 runs (2 atoms): 1 s each on 4 vCPUs (AMD EPYC), summing to 3 s.", "VASP, vdW-DF3-opt2 relaxation in a fixed cell for the elastic constants, 3 runs (2 atoms, 23×23×23 k-mesh, spin-polarised, 1 step): 86 s to 11 min each on 16 vCPUs (AMD EPYC), summing to 22 min.", "Together these used 6.0 vCPU-hours."]}}